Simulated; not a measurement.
{"material": "amorphous SiO₂/largely crystalline HfO₂ with an oxide layer of In, at 3.6×10¹⁴ cations/cm²", "family": "thinner and thicker dipole layers between amorphous silica and largely crystalline hafnia", "design": {"dopant": "In", "codopant": null, "share": 50, "cations": 4}, "added_cations_1e14_per_cm2": {"In": 3.63}, "method": "Learned potentials made this structure. NEP89 quenched the two films, and PET-MAD relaxed them, and then, with every mass set to 25 u, melted the middle of the stack at 5000 K, held it at 3200 K for 4.5 ps, cooled it to 1400 K in 9 ps and then to 100 K, and relaxed it. r²SCAN at 500 eV (PAW, Γ point, dipole correction) then relaxed it for up to 12 steps, towards 0.12 eV/Å. Atoms tagged 0 stayed where the potentials put them, and those tagged 2 moved as one body. The undoped stacks' and crystalline oxides' values were calculated beforehand in the DFT code, with the same PAW files. A threshold shift is the vacuum step of a blank, which is the same stack with a layer of HfO₂, less this stack's. The blank's layer has as many cations as this one. What HSE06 adds to the blank is taken from a blank with eight. No cell was tested for whether bonds still join the silica to the hafnia.", "check_against_measurements": "At this dose the method failed its check. With La, Al and Y, mean shifts from the blank were 0.165 V off, where predicting no shift gives 0.166, though the three came out in the measured order. From the stack with no layer, which wasn't the check's zero, they were 0.05 V off. The measured values were interpolated or scaled from other doses, and the other elements and quantities are unchecked at this one. No measured shift was compared for In.", "limits": "There is no silicon channel, gate metal or fixed charge, and the layer was put at the interface by hand. The potentials have no explicit long-range electrostatics. PET-MAD's energies favour large dipoles more than r²SCAN's do, so it probably exaggerates differences between layers. The slab's free faces can set its gap. The melt's height is fixed by an assumed volume for each oxide, which the added thickness mostly repeats.", "note": "This is one small glass. Its step scatters from glass to glass by 0.6 to 1.2 V, depending on the layer, so only the mean of many is a prediction. A state's shares are as the DFT code divides it among the atoms, and another division would give other shares.", "zero_of_the_shifts": "The blank only adds HfO₂ to HfO₂, which should shift nothing, yet its vacuum step lies 0.21 ± 0.05 V from that of the stack with no layer, for an unknown cause. So the zero of these shifts is unsure by about that much, and those from the blank were mostly more negative than the measured ones. This layer's mean shift is negative from the blank and positive from the stack with no layer, so the calculation doesn't show which way it moves a threshold.", "threshold_shift_of_all_cells_V": {"mean": -0.152, "standard_error": 0.062, "cells": 127, "mean_from_the_stack_with_no_layer": 0.06}, "r2SCAN": {"vacuum_step_hafnia_less_silica_eV": -1.429, "slab_gap_eV": 3.559, "highest_filled_state_shares": {"O": 0.94, "Si": 0.02, "Hf": 0.02, "In": 0.02}, "lowest_empty_state_shares": {"O": 0.55, "Si": 0.03, "Hf": 0.08, "In": 0.34}, "threshold_shift_V": 0.736, "largest_force_left_eV_per_angstrom": 0.058, "dopants": {"In": {"effective_coordination_number": 4.22, "oxygen_bond_angstrom": 2.072, "share_of_its_oxygens_on_Si": 0.71, "share_of_its_oxygens_on_Hf": 0.47}}, "Si_O_Si_bridges": 41, "oxygens_on_one_Si": 14, "O_O_bonds": 0}, "structure_from_the_learned_potentials": {"cell_angstrom": [10.5, 10.5, 28.0], "elements": "O Si O O Si O O O O O O O Si Si O O Si Si O O Si O O O O O O Si Si O Si Si O Si Si Si O Si O O O Si Si O O O O O Si Si O O Si Si O O O O O O Si O O O O Si O O O O Si O O O O Hf O O Hf O O O O O O O Hf O O O O O O Hf O O O O Hf O O O Hf Hf O O Hf Hf O O O O O O O O Hf O Hf O Hf Hf O Hf O Hf O Hf O Hf Hf O Hf O O Hf O Hf Hf O O Hf O Hf In In O In O In O O O O", "tags": "1110101000100111000001001001111110110001010111110001001000010100101100101222221122111122212121221122121111222111111212221222212121112121222112111111111111", "positions_angstrom": [[1.134, 6.018, 12.306], [0.135, 7.695, 17.958], [0.094, 1.332, 10.234], [10.174, 3.996, 5.347], [5.397, 2.72, 11.434], [6.128, 1.006, 5.825], [5.741, 1.57, 10.355], [4.032, 7.667, 8.448], [0.287, 7.834, 7.663], [8.171, 8.088, 8.013], [4.778, 1.927, 12.766], [9.475, 1.37, 5.738], [5.433, 10.312, 6.72], [3.192, 4.07, 9.648], [9.632, 9.205, 10.001], [9.225, 0.364, 12.098], [9.619, 8.668, 8.413], [2.504, 10.096, 6.981], [2.319, 4.42, 5.726], [2.261, 8.677, 6.179], [0.765, 8.012, 6.119], [6.983, 6.758, 10.125], [1.303, 0.606, 6.608], [10.314, 9.224, 5.508], [5.883, 8.452, 12.192], [5.412, 8.695, 6.402], [7.575, 3.194, 5.649], [0.189, 4.745, 12.749], [3.897, 0.822, 13.694], [2.658, 5.419, 10.319], [4.327, 8.686, 12.049], [8.928, 0.234, 13.711], [10.244, 3.995, 9.877], [4.936, 7.294, 7.144], [2.262, 6.622, 11.311], [0.662, 2.809, 10.513], [6.409, 2.52, 7.952], [6.594, 1.3, 9.013], [6.242, 6.45, 7.592], [2.117, 2.87, 9.814], [8.523, 5.543, 8.571], [9.342, 0.293, 10.47], [10.264, 0.127, 6.392], [8.066, 0.944, 9.664], [0.785, 3.282, 12.1], [3.875, 9.818, 13.124], [7.401, 6.391, 13.505], [4.045, 9.259, 10.564], [9.132, 2.937, 6.056], [0.816, 5.0, 5.98], [6.099, 10.469, 8.202], [1.921, 7.796, 10.21], [6.217, 2.586, 6.326], [9.75, 4.507, 8.445], [8.806, 9.165, 14.044], [9.269, 3.171, 7.66], [0.504, 5.069, 7.578], [4.152, 6.164, 6.268], [0.719, 6.55, 5.415], [2.425, 1.344, 13.82], [3.755, 4.588, 6.498], [3.451, 7.292, 12.218], [2.544, 9.824, 8.573], [3.454, 4.271, 8.062], [8.606, 9.939, 16.841], [7.463, 6.754, 8.584], [4.456, 3.717, 10.584], [7.499, 0.945, 13.963], [3.888, 0.28, 6.578], [4.923, 3.544, 6.0], [3.12, 8.599, 9.431], [9.679, 10.195, 7.855], [8.968, 2.52, 17.007], [2.714, 2.472, 20.633], [10.488, 2.463, 20.827], [4.118, 7.713, 21.123], [2.746, 0.715, 22.584], [7.997, 0.715, 22.584], [6.966, 5.8, 15.298], [3.836, 7.672, 18.978], [10.482, 5.96, 20.832], [7.992, 4.214, 22.598], [8.504, 5.473, 16.631], [9.113, 4.316, 18.929], [4.782, 0.885, 15.076], [3.63, 5.869, 16.983], [9.364, 4.21, 21.123], [2.742, 4.212, 22.593], [0.307, 0.708, 22.642], [0.923, 2.596, 16.627], [2.705, 5.958, 20.636], [5.756, 4.247, 15.174], [7.955, 5.958, 20.637], [7.623, 5.886, 18.541], [7.964, 2.474, 20.637], [10.488, 9.458, 20.824], [6.062, 5.914, 17.205], [3.777, 4.219, 19.004], [1.455, 2.463, 22.215], [7.994, 7.711, 22.588], [3.674, 2.519, 17.018], [5.553, 7.718, 22.653], [5.039, 7.784, 17.289], [10.079, 0.689, 17.064], [10.046, 0.892, 14.765], [1.25, 4.207, 18.56], [4.118, 4.214, 21.122], [6.706, 2.466, 22.22], [5.234, 9.462, 20.831], [6.051, 9.532, 17.072], [9.073, 0.754, 18.965], [0.532, 6.269, 17.253], [9.195, 7.649, 18.75], [3.731, 0.71, 18.945], [6.449, 0.759, 18.794], [0.303, 7.711, 22.648], [4.971, 4.137, 17.322], [5.558, 0.714, 22.645], [9.37, 7.709, 21.12], [5.55, 4.214, 22.652], [7.586, 9.579, 18.463], [4.123, 0.716, 21.119], [2.742, 7.711, 22.59], [6.702, 5.963, 22.223], [5.239, 2.467, 20.83], [7.621, 2.4, 18.513], [5.231, 5.966, 20.836], [2.342, 9.503, 18.541], [2.712, 9.461, 20.634], [2.323, 2.463, 18.456], [2.428, 5.927, 18.54], [6.215, 2.36, 16.882], [1.454, 9.458, 22.215], [1.229, 0.746, 18.413], [7.964, 9.461, 20.636], [10.199, 4.246, 17.18], [0.3, 4.21, 22.649], [9.374, 0.71, 21.118], [6.704, 9.463, 22.217], [5.916, 7.529, 15.368], [0.556, 9.116, 17.275], [1.45, 5.958, 22.219], [6.642, 7.726, 18.686], [4.924, 0.691, 17.234], [6.962, 8.494, 13.834], [7.412, 5.494, 11.638], [6.551, 3.623, 12.112], [6.28, 2.364, 14.573], [9.224, 4.901, 12.237], [0.941, 2.437, 14.466], [0.304, 4.378, 14.363], [1.342, 7.69, 19.076], [3.572, 9.415, 17.002], [6.513, 4.123, 18.761]]}, "structure_after_r2SCAN": {"cell_angstrom": [10.5, 10.5, 28.0], "elements": "O Si O O Si O O O O O O O Si Si O O Si Si O O Si O O O O O O Si Si O Si Si O Si Si Si O Si O O O Si Si O O O O O Si Si O O Si Si O O O O O O Si O O O O Si O O O O Si O O O O Hf O O Hf O O O O O O O Hf O O O O O O Hf O O O O Hf O O O Hf Hf O O Hf Hf O O O O O O O O Hf O Hf O Hf Hf O Hf O Hf O Hf O Hf Hf O Hf O O Hf O Hf Hf O O Hf O Hf In In O In O In O O O O", "tags": "1110101000100111000001001001111110110001010111110001001000010100101100101222221122111122212121221122121111222111111212221222212121112121222112111111111111", "positions_angstrom": [[1.223, 6.04, 12.362], [-0.221, 7.77, 17.599], [0.131, 1.356, 10.202], [10.174, 3.996, 5.347], [5.377, 2.719, 11.364], [6.128, 1.006, 5.825], [5.738, 1.541, 10.341], [4.032, 7.667, 8.448], [0.287, 7.834, 7.663], [8.171, 8.088, 8.013], [4.594, 1.959, 12.591], [9.475, 1.37, 5.738], [5.433, 10.312, 6.72], [3.229, 4.099, 9.647], [9.638, 9.228, 9.992], [9.141, 0.489, 11.987], [9.619, 8.668, 8.413], [2.504, 10.096, 6.981], [2.319, 4.42, 5.726], [2.261, 8.677, 6.179], [0.765, 8.012, 6.119], [6.938, 6.777, 10.1], [1.303, 0.606, 6.608], [10.314, 9.224, 5.508], [5.921, 8.713, 12.109], [5.412, 8.695, 6.402], [7.575, 3.194, 5.649], [0.126, 4.872, 12.719], [3.706, 0.841, 13.49], [2.688, 5.428, 10.336], [4.352, 8.742, 11.979], [8.807, 0.237, 13.552], [10.281, 4.003, 9.861], [4.936, 7.294, 7.144], [2.322, 6.639, 11.325], [0.681, 2.83, 10.524], [6.409, 2.52, 7.952], [6.594, 1.3, 9.013], [6.242, 6.45, 7.592], [2.182, 2.891, 9.925], [8.523, 5.543, 8.571], [9.352, 0.334, 10.388], [10.264, 0.127, 6.392], [8.091, 0.998, 9.585], [0.683, 3.351, 12.116], [3.708, 9.815, 13.01], [7.234, 6.479, 13.328], [4.059, 9.295, 10.498], [9.132, 2.937, 6.056], [0.816, 5.0, 5.98], [6.099, 10.469, 8.202], [1.935, 7.8, 10.227], [6.217, 2.586, 6.326], [9.75, 4.507, 8.445], [8.829, 9.157, 13.834], [9.269, 3.171, 7.66], [0.504, 5.069, 7.578], [4.152, 6.164, 6.268], [0.719, 6.55, 5.415], [2.219, 1.333, 13.564], [3.755, 4.588, 6.498], [3.576, 7.285, 12.152], [2.544, 9.824, 8.573], [3.454, 4.271, 8.062], [8.281, 9.991, 16.507], [7.463, 6.754, 8.584], [4.582, 3.795, 10.472], [7.304, 0.804, 13.847], [3.888, 0.28, 6.578], [4.923, 3.544, 6.0], [3.118, 8.598, 9.419], [9.679, 10.195, 7.855], [8.645, 2.597, 16.638], [2.324, 2.544, 20.276], [10.098, 2.536, 20.471], [3.728, 7.785, 20.766], [2.356, 0.787, 22.227], [7.608, 0.788, 22.227], [6.571, 5.827, 15.006], [3.459, 7.735, 18.612], [10.092, 6.032, 20.475], [7.602, 4.287, 22.242], [8.129, 5.511, 16.292], [8.739, 4.374, 18.564], [4.574, 0.951, 14.858], [3.252, 5.896, 16.616], [8.975, 4.283, 20.766], [2.352, 4.284, 22.236], [-0.083, 0.781, 22.286], [0.634, 2.624, 16.364], [2.315, 6.03, 20.279], [5.404, 4.252, 14.847], [7.565, 6.03, 20.281], [7.254, 5.938, 18.195], [7.575, 2.546, 20.28], [10.099, 9.531, 20.467], [5.676, 5.979, 16.889], [3.392, 4.292, 18.654], [1.066, 2.535, 21.858], [7.605, 7.783, 22.232], [3.341, 2.565, 16.697], [5.163, 7.79, 22.296], [4.697, 7.875, 16.943], [9.761, 0.744, 16.769], [9.871, 0.975, 14.578], [0.877, 4.288, 18.2], [3.728, 4.287, 20.766], [6.317, 2.538, 21.863], [4.844, 9.535, 20.474], [5.728, 9.606, 16.73], [8.708, 0.836, 18.622], [0.173, 6.352, 16.888], [8.839, 7.725, 18.388], [3.359, 0.774, 18.622], [6.103, 0.841, 18.469], [-0.087, 7.784, 22.291], [4.598, 4.203, 16.985], [5.168, 0.787, 22.288], [8.98, 7.781, 20.763], [5.161, 4.287, 22.295], [7.237, 9.648, 18.12], [3.734, 0.788, 20.762], [2.353, 7.783, 22.233], [6.312, 6.036, 21.866], [4.849, 2.539, 20.473], [7.298, 2.497, 18.161], [4.841, 6.038, 20.48], [1.99, 9.56, 18.193], [2.322, 9.534, 20.278], [1.96, 2.534, 18.116], [2.055, 5.999, 18.173], [5.914, 2.436, 16.572], [1.065, 9.531, 21.858], [0.875, 0.798, 18.126], [7.574, 9.534, 20.279], [9.874, 4.319, 16.776], [-0.089, 4.282, 22.292], [8.985, 0.783, 20.761], [6.315, 9.535, 21.86], [5.601, 7.606, 15.054], [0.227, 9.187, 16.924], [1.061, 6.031, 21.862], [6.284, 7.797, 18.338], [4.603, 0.759, 16.957], [6.92, 8.625, 13.796], [7.343, 5.469, 11.559], [6.558, 3.544, 12.119], [6.142, 2.36, 14.363], [9.25, 5.159, 12.053], [0.799, 2.478, 14.254], [0.077, 4.448, 14.33], [0.965, 7.758, 18.737], [3.246, 9.505, 16.674], [6.136, 4.187, 18.428]]}, "run_times": ["melt and quench of 2 cells with the learned potential PET-MAD, 64 runs (154 atoms): 1,990 to 5,156 s each on 4 vCPUs (AMD EPYC, Intel Xeon).", "r²SCAN relaxation, 127 runs (154 atoms): 94 to 569 s each on 16 vCPUs (AMD EPYC, Intel Xeon).", "HSE06 single point, 4 runs (154 atoms): 332 to 412 s each on 16 vCPUs (AMD EPYC)."]}